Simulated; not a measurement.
{"formula": "CrB", "space_group": "Cmcm", "property": "relaxed structure and ground state", "method": {"name": "rVV10", "program": "VASP 6.6.1", "in_general": "The crystal is relaxed with density functional theory in VASP, a plane-wave PAW code, using rVV10, a nonlocal van der Waals functional, with spin. DFT starts from a learned potential's guess (PET-MAD or PET-OMat) where that lies near the starting structure, and from the starting structure too where the guess goes far. A few collinear magnetic orders are tried wherever a moment survives, and the relaxation keeps the starting symmetry unless such an order lowers it. All this is at 0 K, for perfectly ordered crystals, without zero-point energy, spin–orbit coupling or a Hubbard U. VASP gives the energies, forces and stresses, and our own optimiser moves the atoms and the cell, with the stress corrected for the finite cutoff."}, "values": {"volume_Å3_per_atom": 8.42, "density_g_per_cm3": 6.19, "formation_energy_eV_per_atom": -0.467, "band_gap_eV": 0.0, "magnetic_order": "none"}, "structure": {"cell": {"a": 2.935, "b": 7.861, "c": 2.92}, "sites": [["Cr", "4c", 0, 0.1455, 0.25], ["B", "4c", 0, 0.4359, 0.25]], "relaxed_in": "rVV10", "starting_structure": "a measured one from the Crystallography Open Database", "before_relaxation": {"space_group": "Cmcm", "cell": {"a": 2.969, "b": 7.858, "c": 2.932}, "sites": [["Cr", "4c", 0, 0.1445, 0.25], ["B", "4c", 0, 0.435, 0.25]]}}, "measured": ["Measured at an unlisted temperature: a = 2.969 Å, b = 7.858 Å and c = 2.932 Å (Wyckoff, Crystal Structures, volume 1, 1963; COD 9008948). The relaxed volume is 1.5% smaller. In the measured cell, the relaxed fractional coordinates put every atom within 0.01 Å of its measured place."], "notes_on_the_results": {"notes": ["Relaxed CrB: space group Cmcm, 4 atoms in the primitive cell, 8.42 Å³ per atom, 6.19 g/cm³", "Neighbours: Cr has 7 B (4 at 2.17, 2 at 2.21 and 1 at 2.28 Å) and 10 Cr at 2.64 to 2.93 Å. B has 2 B at 1.77 Å (111° apart) and 7 Cr (4 at 2.17, 2 at 2.21 and 1 at 2.28 Å).", "Formation energy: −0.467 eV per atom, from antiferromagnetic bcc Cr (space group Im-3m) and α-rhombohedral B (space group R-3m).", "Magnetism: no moments. No lower state came from starting with parallel or opposed spins.", "Band gap (rVV10): none, so it is a metal. The density of states at the Fermi level, averaged over about 0.1 eV, is 0.70 per eV per atom."]}, "run_times": {"this_calculation": ["VASP, rVV10 single point, 21 runs (light settings): from 13 s (4 atoms, 672 k-points) to 2.6 min (8 atoms, 378 k-points, spin-polarised) on 16 vCPUs, summing to 23 min.", "The learned potential PET-OMat, finite-difference Hessian to precondition DFT's relaxation, 2 runs (4 atoms): 7 to 8 s each on 4 vCPUs (Intel Xeon).", "VASP, rVV10 relaxation, 2 runs (4 atoms, 3 steps): 51 s (576 k-points) and 2.3 min (3,234 k-points) on 16 vCPUs (Intel Xeon).", "VASP, rVV10 single point with band energies (4 atoms, 1,350 k-points, bands at 529 k-points): 79 s on 16 vCPUs (AMD EPYC).", "Together these used 7.2 vCPU-hours."]}}